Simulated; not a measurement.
{"material": "amorphous HfAl₂O₅", "defect": "Ta in place of Hf", "method": "These results are calculated by density functional theory, in the hybrid HSE06 unless a key names another functional. The film is modelled by 6 periodic cells, with no surface, which were chosen from 8 for a low energy and a wide gap. First the learned potential PET-MAD-S 1.6 quenched them from the melt at about 70 K/ps, with springs to keep hot anions from pairing. r²SCAN then aged each by keeping whichever of over 100 local disturbances lowered it, and r²SCAN+rVV10 relaxed it to zero stress. Plain r²SCAN then relaxed its atoms once more. Each site is a random Hf atom of a cell. The film only relaxes about the defect, and isn't melted or annealed with it, so an impurity that was there during growth may be bonded otherwise. Our plane-wave PAW DFT code relaxed each charge at fixed volume and spin, first in r²SCAN (500 eV) from distorted starts and from the neighbouring charges' structures, and then in HSE06 (450 eV) from the best of those, at the k-point (¼, ¼, ¼), with Γ too for the band edges. Spin–orbit coupling and zero-point motion are left out. Charged cells have Kumagai and Oba's correction, and vertical levels that of Gake et al., both in our own code, with the film's dielectric constants from perturbation theory in r²SCAN, at Γ in one to three of its cells.", "known_error": "In our tests, mostly on vacancies, H and main-group guests in oxides and nitrides, a site's thermodynamic level in HSE06 moved by 0.05 eV in VASP at the same structures (root mean square), by 0.2 in a cell four times as large, and by 0.2 with 60% more starts, which moved a mean of six sites by 0.1. Most hardly moved, and a few by 1 eV or more. Those starts moved HSE06's vertical levels by 0.4 eV, and formation energies in both HSE06 and r²SCAN by 0.2, apart from two sites in Si₃N₄. Where we compared them, HSE06's gaps of such cells lay from about 1.5 eV under measured ones (SiO₂ and AlN) to about 1 over (Nb₂O₅), so whether a level near an edge is in a real film's gap isn't settled.", "check_against_measurements": "In HSE06, eleven vertical levels in amorphous oxides were 0.9 eV from measured absorption, photoemission and detrapping energies (root mean square), which misses our bar of 0.6, though an absorption also has the attraction that these leave out. The error in a change was 1.2 eV, against 2.1 for predicting none. HSE06's thermodynamic levels in two silicate glasses failed against redox potentials in melts: under 80% of pairs were in order, and changes were worse than predicting none. A melt compensates each charge and these cells don't, and the errors follow the defect's charge, by about 1 eV for each unit.", "definitions": "A level is the Fermi level at which two relaxed charges are equal in energy, whatever barrier lies between them. A vertical level keeps the atoms of its first charge, and has no attraction between electron and hole. Each method's edges are its own highest filled and lowest empty levels of the same cell with nothing added. They can be tail states, and they and the film's own traps can lie on the miscoordinated atoms that a fast quench leaves. U is the level at which a charge gains an electron less that at which it loses one. It is given only at sites where every carrier is on or beside the defect, and the spin on the Ta changes in both steps with no bond between anions made or broken, so its mean needn't be the difference of the mean levels. A carrier counts as spread if under about half of it lies in a sphere of 15 atoms' volume. So small a cell can't hold a shallow, hydrogen-like state. A state with no unpaired electron is spin-restricted. Each method has its own state of each charge, which is the lowest that it found, except that one with a spread carrier has to be 0.7 eV lower to count, and one with a carrier trapped elsewhere 0.5 eV. Charges that weren't tried can be lower, as the film itself can trap further carriers. A bond is any contact within 0.45 Å of the covalent radii's sum that no third atom bridges at over 80°. Formation energies have the Fermi level at the method's own valence edge, and exchange atoms with bcc Ta and hcp Hf. They leave out what the glass itself gained, where undoing the defect shows a gain. If the Ta held all the change, its formal valence would be the charge plus 4.", "charges_tried": ["+1", "0", "−1"], "sites": 6, "levels": [{"charges": "+1/0", "above_valence_edge_in_hse06_ev": {"mean": 4.27, "standard_deviation": 0.18, "sites": 6}, "below_conduction_edge_in_hse06_ev": {"mean": 1.46, "standard_deviation": 0.24, "sites": 6}, "above_valence_edge_by_site_in_hse06_ev": [4.35, 4.12, 4.3, 4.01, 4.49, 4.37], "above_valence_edge_in_r2scan_ev": {"mean": 3.51, "standard_deviation": 0.16, "sites": 6}}, {"charges": "0/−1", "above_valence_edge_in_hse06_ev": {"mean": 4.9, "standard_deviation": 0.37, "sites": 6}, "below_conduction_edge_in_hse06_ev": {"mean": 0.83, "standard_deviation": 0.4, "sites": 6}, "above_valence_edge_by_site_in_hse06_ev": [4.42, 5.46, 4.88, 4.61, 5.1, 4.95], "above_valence_edge_in_r2scan_ev": {"mean": 4.03, "standard_deviation": 0.4, "sites": 6}}], "vertical_levels": [{"from_charge": "+1", "to_charge": "0", "above_valence_edge_in_hse06_ev": {"mean": 5.46, "standard_deviation": 0.25, "sites": 6}, "below_conduction_edge_in_hse06_ev": {"mean": 0.27, "standard_deviation": 0.25, "sites": 6}, "above_valence_edge_by_site_in_hse06_ev": [5.62, 5.26, 5.55, 5.1, 5.81, 5.44], "notes_on_hse06": ["At 1 of the 6 sites it lies within the conduction band."]}, {"from_charge": "0", "to_charge": "+1", "above_valence_edge_in_hse06_ev": {"mean": 3.06, "standard_deviation": 0.12, "sites": 6}, "below_conduction_edge_in_hse06_ev": {"mean": 2.67, "standard_deviation": 0.22, "sites": 6}, "above_valence_edge_by_site_in_hse06_ev": [3.07, 3.0, 3.04, 2.88, 3.14, 3.21]}, {"from_charge": "0", "to_charge": "−1", "above_valence_edge_in_hse06_ev": {"mean": 6.33, "standard_deviation": 0.1, "sites": 2}, "below_conduction_edge_in_hse06_ev": {"mean": -0.4, "standard_deviation": 0.17, "sites": 2}, "above_valence_edge_by_site_in_hse06_ev": [6.26, 6.4, null, null, null, null], "notes_on_hse06": ["At 2 of the 6 sites it lies within the conduction band.", "At 4 of the 6 sites there is no value, as a carrier lay away from the defect, the orbital nearest the gap wasn't the defect's, the changed state wasn't found on it, or a calculation failed. The mean leaves such sites out."]}, {"from_charge": "−1", "to_charge": "0", "above_valence_edge_in_hse06_ev": {"mean": 3.59, "standard_deviation": 0.53, "sites": 6}, "below_conduction_edge_in_hse06_ev": {"mean": 2.14, "standard_deviation": 0.58, "sites": 6}, "above_valence_edge_by_site_in_hse06_ev": [2.75, 4.31, 3.8, 3.3, 3.75, 3.63]}], "u_by_charge_in_hse06_ev": {"0": {"mean": 0.63, "standard_deviation": 0.41, "sites": 6}}, "states_in_hse06": [{"charge": "+1", "sites_where_it_is_the_lowest_of_the_charges_tried_somewhere_in_the_gap": 6, "sites_by_unpaired_electrons": {"0": 6}, "bonds_of_the_added_Ta": {"O": {"mean_number": 6.2, "mean_length_angstrom": 2.02}}, "formation_energy_in_r2scan_ev": {"mean": -0.26, "standard_deviation": 0.28, "sites": 6}}, {"charge": "0", "sites_by_where_its_carriers_lie": {"on or beside the defect": 6}, "sites_where_it_is_the_lowest_of_the_charges_tried_somewhere_in_the_gap": 6, "sites_by_unpaired_electrons": {"1": 6}, "sites_by_element_with_most_spin": {"Ta": 6}, "spin_on_the_added_Ta_where_the_state_has_unpaired_electrons": {"mean": 0.7, "standard_deviation": 0.04, "sites": 6}, "bonds_of_the_added_Ta": {"O": {"mean_number": 6.2, "mean_length_angstrom": 2.09}}, "formation_energy_in_r2scan_ev": {"mean": 3.24, "standard_deviation": 0.2, "sites": 6}}, {"charge": "−1", "sites_by_where_its_carriers_lie": {"on or beside the defect": 6}, "sites_where_it_is_the_lowest_of_the_charges_tried_somewhere_in_the_gap": 6, "sites_by_unpaired_electrons": {"0": 4, "2": 2}, "sites_by_element_with_most_spin": {"Ta": 2}, "spin_on_the_added_Ta_where_the_state_has_unpaired_electrons": {"mean": 1.39, "standard_deviation": 0.07, "sites": 2}, "bonds_of_the_added_Ta": {"O": {"mean_number": 5.8, "mean_length_angstrom": 2.09}}, "formation_energy_in_r2scan_ev": {"mean": 7.27, "standard_deviation": 0.43, "sites": 6}}], "film": {"cells": 6, "atoms_in_a_cell": {"Al": 28, "Hf": 14, "O": 70}, "atoms_of_all_its_cells_by_number_of_bonds_in_r2scan": {"Al": {"4": 67, "5": 84, "6": 17}, "Hf": {"5": 4, "6": 35, "7": 39, "8": 6}, "O": {"2": 12, "3": 315, "4": 93}}, "density_in_r2scan_rvv10_g_per_cm3": 5.79, "static_dielectric_constant_in_r2scan": 13.41, "electronic_dielectric_constant_in_r2scan": 3.41, "gap_in_hse06_ev": 5.73, "gap_in_r2scan_ev": 4.59, "cells_found_to_trap_one_hole_stably_with_nothing_added_in_hse06": "6 of 6", "level_of_that_hole_above_valence_edge_in_hse06_ev": {"mean": 0.83, "standard_deviation": 0.22, "sites": 6}, "cells_found_to_trap_one_electron_stably_with_nothing_added_in_hse06": "6 of 6", "level_of_that_electron_above_valence_edge_in_hse06_ev": {"mean": 5.22, "standard_deviation": 0.3, "sites": 6}}, "run_times": ["a batch of r²SCAN relaxations in our DFT code, 67 runs (112 atoms): 14 to 835 s each on 16 vCPUs (AMD EPYC, Intel Xeon).", "a batch of r²SCAN single points in our DFT code, 6 runs (112 atoms): 10 to 14 s each on 16 vCPUs (AMD EPYC).", "a batch of HSE06 relaxations in our DFT code, 34 runs (112 atoms): 62 to 858 s each on 16 vCPUs (AMD EPYC, Intel Xeon).", "a batch of HSE06 single points in our DFT code, 12 runs (112 atoms): 27 to 943 s each on 16 vCPUs (AMD EPYC)."]}